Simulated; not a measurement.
{"formula": "Sn2VCl6", "space_group": "P2_1/c", "property": "magnetic ordering temperature, exchange couplings and magnons", "method": {"name": "r²SCAN+U+rVV10 (U = 1 eV on V) fit to collinear orders' energies, with a classical Monte Carlo", "program": "The DFT code and UppASD 6.0.2", "known_error": "On oxides and fluorides with a U it was mostly too low, and came within a quarter of the measured ordering temperature for 7 of 9 in our first test but only 1 of 11 in a second, where it gave 0.1 to 2 times the measured one, and it was far too high for a ferromagnetic iodide."}, "notes": ["These values belong to the calculated collinear order, which may well not be the real one, and another order would have others.", "The couplings are from the energies of collinear orders, with the relaxed crystal held. 15 runs were made, in cells of up to 36 atoms. The k-meshes have 12 to 24 points.", "The magnons are from linear spin-wave theory without anisotropy.", "The Curie–Weiss temperature is much rougher than an ordering temperature, and can have the wrong sign where couplings compete.", "A coupling's neighbours are the number of such pairs that an atom of its first site has, on average.", "With the same couplings, quantum spins S would have mean-field and Curie–Weiss temperatures (S + 1)/S times as large as these classical ones.", "With a U the couplings and magnons may still be too strong. Classical spins order too low, which can hide that in the temperature.", "The values leave out spin–orbit coupling.", "The remaining notes are on the crystal's structure and ground state.", "In our tests on five chlorides and bromides, the gap in r²SCAN with a U was up to 1.5 eV too narrow.", "r²SCAN+U+rVV10 can choose the wrong magnetic order, or give one to a crystal that really has none."], "caution": "The crystal's structure or ground state is in some doubt; see the notes after the results.", "values": {"neel_temperature_K": 1.1, "mean_field_temperature_K": 1.5, "curie_weiss_temperature_K": -0.91, "model_keeps_the_order": true, "magnon_bandwidth_meV": 0.35, "fastest_magnon_speed_km_per_s": 0.17, "slowest_magnon_speed_km_per_s": 0.08, "mean_spins_with_what_they_induce_μB": {"V": 3.0}, "chief_couplings": [{"pair": "V–V", "distance_Å": 6.57, "neighbours": 2, "spins": "parallel", "J_meV": 0.05}, {"pair": "V–V", "distance_Å": 6.83, "neighbours": 4, "spins": "opposed", "J_meV": -0.06}, {"pair": "V–V", "distance_Å": 6.91, "neighbours": 4, "spins": "opposed", "J_meV": -0.02}, {"pair": "V–V", "distance_Å": 7.73, "neighbours": 2, "spins": "parallel", "J_meV": -0.02}]}, "structure": {"cell": {"a": 6.566, "b": 7.733, "c": 11.263, "beta": 124.68}, "sites": [["Sn", "4e", 0.3217, 0.1486, 0.789], ["V", "2a", 0, 0, 0], ["Cl", "4e", 0.171, 0.0308, 0.2597], ["Cl", "4e", 0.2335, 0.7237, 0.0577], ["Cl", "4e", 0.3556, 0.1673, 0.0368]], "relaxed_in": "r²SCAN+U+rVV10 (U = 1 eV on V)", "starting_structure": "a calculated one from the Alexandria database"}, "ground_state": {"method": "r²SCAN+U+rVV10", "program": "dft", "energy_above_hull_meV_per_atom": 1, "magnetic_order": "antiferromagnetic", "kind_of_order_is_decided_in_this_method": false}, "notes_on_the_results": {"notes": ["They are fitted to E = −Σ J e·e over pairs of unit vectors, so a positive J favours parallel spins. There are 5 couplings, out to 9.3 Å, which take in those of longer bonds. Of the couplings, 1 is too small to tell from none, and taken as none. The fit misses the energies by 0.01 meV per spin, where those energies span 0.34 meV per spin.", "All of one atom's couplings add up to: V +0.38 meV. In such a sum each counts as positive where it favours this order. In the model, parallel spins lie 0.31 meV per spin above this order, with the structure held.", "In the model this order is stable against every small turn, so no spiral, canting or other order lies lower.", "The remaining notes are on the crystal's structure and ground state.", "The magnetic order is undecided, since the lowest states are too close to rank with confidence.", "The gap depends on the order: in r²SCAN+U+rVV10 and on the same k-points, another state, with a net moment of 3.0 μB per formula unit, has a gap that is 0.07 eV narrower."]}, "run_times": {"this_property": ["r²SCAN+U+rVV10 single point, 15 runs (spin-polarised): from 8 s to 24 s (both of those: 36 atoms, 12 k-points) on 16 vCPUs, summing to 4.0 min.", "UppASD, classical Heisenberg Monte Carlo temperature scan with the model's ground state and spin waves (2 spins and 12 couplings per cell, supercells of some thousands of spins): 26 s on 16 vCPUs (AMD EPYC).", "Together these used 70 vCPU-minutes."]}}